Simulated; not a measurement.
{"formula": "Sr2MgPd2", "space_group": "C2/m", "property": "Bader charges", "method": {"name": "r²SCAN, with Bader's analysis of the density", "program": "our DFT code", "known_error": "In our tests on over 100 crystals, our DFT code's and VASP's mean charges of an element differed by 0.01 e in the median, and by about 0.3 e at most, in perchlorates, where our DFT code's match a calculation with all the electrons."}, "notes": ["Sites are numbered by element in the order of the structure's list, and are given only where an element's atoms differ by 0.05 e or more.", "A Bader charge is not an oxidation state: in a salt it's usually smaller, and in an alloy it also counts how the atoms share the space.", "Our own script averages the atoms' charges, and gives any maximum of the density on a bond between two like atoms of a non-metal or metalloid to those atoms.", "Electrons between the atoms, as in an electride, count as an atom's unless the density has a maximum there."], "caution": "The crystal's structure or ground state is in some doubt; see the notes after the results.", "values": {"mean_charges_e": {"Sr": 1.27, "Mg": 1.31, "Pd": -1.93}, "charges_of_unlike_sites_e": {"Pd1": -2.04, "Pd2": -1.81}, "mean_basin_volumes_Å3": {"Sr": 21.8, "Mg": 9.3, "Pd": 39.2}}, "structure": {"cell": {"a": 12.448, "b": 4.361, "c": 11.193, "beta": 120.14}, "sites": [["Sr", "4i", 0.0156, 0, 0.1807], ["Sr", "4i", 0.1755, 0, 0.6067], ["Mg", "4i", 0.2797, 0, 0.1176], ["Pd", "4i", 0.3696, 0, 0.9396], ["Pd", "4i", 0.4978, 0, 0.622]], "relaxed_in": "r²SCAN", "starting_structure": "a calculated one from the Alexandria database"}, "ground_state": {"method": "r²SCAN", "program": "our DFT code", "energy_above_hull_meV_per_atom": 10, "magnetic_order": "none"}, "notes_on_the_results": {"notes": ["The remaining notes are on the crystal's structure and ground state.", "Another structure of this formula, one built by analogy with a form of Ca₂MgPd₂, in space group Immm, lies 6 meV per atom below the crystal."]}, "run_times": {"this_property": ["Our DFT code, r²SCAN single point with Bader charges (10 atoms, 400 k-points): 12 s on 16 vCPUs (AMD EPYC)."]}}